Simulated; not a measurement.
{"formula": "La6Ni6P17", "space_group": "I-43m", "property": "phonon-limited electrical resistivity", "method": {"name": "Harmonic phonons and their coupling to the electrons by linear response in r²SCAN, without spin–orbit coupling, and then the Boltzmann equation, whose result our own script scales to the converged plasma energy", "program": "dft", "known_error": "In our tests it gave 0.35 to 1.6 times the measured resistivities of 37 compounds, and typically 0.85 times."}, "notes": ["The mesh of phonons stands for a supercell 18 Å wide. The electrons' smearing of 0.4 eV, with which the phonons were calculated, can hide a weak charge-density wave. For the sums over the Fermi surface, the phonons and their coupling were interpolated onto a much denser mesh.", "The wire is a square one along an edge of the cubic cell, whose walls scatter every electron diffusely. Wires in other directions may differ: in our two tests on cubic metals, they gave up to 7% more in NiAl, and about twice as much in ReO₃.", "In our tests on 20 superconductors, λ in r²SCAN was typically 1.5 times the value inferred from experiment."], "structure": {"cell": {"a": 10.195}, "sites": [["La", "12e", 0.2896, 0, 0], ["Ni", "12d", 0.25, 0.5, 0], ["P", "2a", 0, 0, 0], ["P", "8c", 0.2151, 0.2151, 0.2151], ["P", "24g", 0.1992, 0.1992, 0.4327]], "relaxed_in": "r²SCAN", "starting_structure": "a calculated one from the Materials Project"}, "values": {"resistivity_300K_microohm_cm": 91, "resistivity_rise_300K_percent_per_K": 0.37, "resistivity_77K_microohm_cm": 14, "resistivity_of_8nm_wire_along_best_of_three_axes_300K_microohm_cm": 170, "current_weighted_mean_free_path_300K_nm": 6.5, "drude_lifetime_300K_fs": 21, "electronic_thermal_conductivity_by_wiedemann_franz_300K_W_per_m_K": 8.0, "plasma_energy_eV": 1.6, "root_mean_square_fermi_speed_1e6_m_per_s": 0.29, "states_of_both_spins_at_fermi_level_per_eV_per_atom": 0.22, "electron_phonon_coupling_lambda": 0.21, "transport_electron_phonon_coupling": 0.21, "phonon_energy_below_which_half_of_the_transport_coupling_lies_meV": 16, "phonon_energy_below_which_half_of_the_resistivity_at_77K_lies_meV": 14}, "ground_state": {"method": "r²SCAN", "program": "dft", "energy_above_hull_meV_per_atom": 0, "magnetic_order": "none"}, "notes_on_the_results": {"notes": ["In μΩ cm, the resistivity is 1207 times the transport coupling, λ_tr, over the square of the plasma energy in eV, times 0.94 for how fully 300 K excites the phonons, and times 0.97 for the rest: the current favours the states that scatter least, and the bands change within kT of the Fermi level. The rise with temperature and the value at 77 K are by Ziman's formula, which at 77 K lay 10 to 80% above the full Boltzmann equation in our tests.", "The mean free path isn't scaled to the converged plasma energy, and its convergence with the mesh for the Fermi surface wasn't checked. With an eighth of the points on the mesh for the Fermi surface, the resistivity comes out 2% higher, and the wire's differs by under 1%. The full mesh's density of states is within 3% of the converged one. The phonons' own mesh wasn't refined."]}, "run_times": {"this_property": ["r²SCAN single point (29 atoms, 3×3×3 k-mesh): 21 s on 4 vCPUs (Intel Xeon).", "r²SCAN single point (29 atoms, 6×6×6 k-mesh): 36 s on 16 vCPUs (Intel Xeon).", "r²SCAN relaxation (29 atoms, 5×5×5 k-mesh, 2 steps): 18 s on 16 vCPUs (Intel Xeon).", "r²SCAN DFPT electron–phonon coupling with its ground state, Boltzmann resistivity and Eliashberg equations (29 atoms, 4×4×4 k-mesh, 2×2×2 q-mesh, 10×10×10 fine k- and q-mesh): 69 min on 60 vCPUs (Intel Xeon).", "Together these used 69 vCPU-hours."]}}